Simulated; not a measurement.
{"formula": "La2Rh6SnB", "space_group": "R-3m", "property": "relaxed structure and formation energy", "method": {"name": "r²SCAN", "program": "dft", "known_error": "On alloys and other crystals with few anions or none in our tests, it missed measured formation enthalpies by 0.05 eV per atom and volumes by 1.5% on average. Its competing phases and elements may have used any of our builds. Put on one zero, their energies agreed within 0.13 meV per atom in nine of ten, but about one magnetic run in fifty ended in another state."}, "notes": ["A learned potential took the relaxation's first steps, and DFT finished it. No distortion of lower symmetry was looked for, except any that an order of spins or orbitals brings, so the crystal may be unstable against one.", "The values with spin–orbit coupling rest on a further run, with no atom moved. All the others leave it out.", "The hull is built from a list of measured and predicted phases of these elements, in the same method. Most of those were relaxed by a learned potential and then loosely by DFT, which in a few left the potential's cell as it was.", "In our tests the cohesive energies of 22 transition metals missed by 0.4 eV per atom on average, and a compound carries its elements' errors in proportion.", "The states at the Fermi level are averaged over about 0.1 eV.", "Our list of phases has no other structure of this formula, so none was compared.", "r²SCAN puts grey tin, the reference for Sn, about 0.1 eV per atom too far below white tin, the metal (against the real difference in Mehl et al., arXiv:2010.07168). So a metal's formation energy can be about 0.1 eV too high for each Sn atom, as our fit to measured intermetallics also finds, with a wide scatter. That changes its energy above the hull only where elemental Sn is a competing phase."], "structure": {"cell": {"a": 5.768, "c": 19.259}, "sites": [["La", "6c", 0, 0, 0.266], ["Rh", "18h", 0.1589, 0.8411, 0.1097], ["Sn", "3a", 0, 0, 0], ["B", "3b", 0, 0, 0.5]], "relaxed_in": "r²SCAN", "before_relaxation": {"source": "a calculated one from the Alexandria database", "space_group": "R-3m", "cell": {"a": 5.818, "c": 19.358}, "sites": [["La", "6c", 0, 0, 0.2655], ["Rh", "18h", 0.1594, 0.8406, 0.1094], ["Sn", "3a", 0, 0, 0], ["B", "3b", 0, 0, 0.5]]}}, "values": {"formation_energy_eV_per_atom": -0.628, "energy_above_hull_meV_per_atom": 78, "cohesive_energy_eV_per_atom": 5.62, "band_gap_eV": 0.0, "states_at_fermi_level_per_eV_per_atom": 0.63, "unenhanced_sommerfeld_coefficient_mJ_per_K2_per_mol_of_atoms": 1.49, "density_g_per_cm3": 9.2, "volume_Å3_per_atom": 18.5, "magnetic_order": "none", "formation_energy_with_spin_orbit_eV_per_atom": -0.626, "band_gap_with_spin_orbit_eV": 0.0, "states_at_fermi_level_with_spin_orbit_per_eV_per_atom": 0.63, "dimensions_of_bonding": 3, "is_polar": false, "nearest_neighbours_Å": {"Rh–B": 2.06, "Rh–Sn": 2.64, "La–Rh": 3.0}, "neighbours": {"La": "12 Rh (6 at 3.00, 3 at 3.40 and 3 at 3.83 Å), 3 Sn at 3.57 Å and 3 B at 3.84 Å [1 more B at 4.51 Å]", "Rh": "1 B at 2.06 Å, 1 Sn at 2.64 Å, 6 Rh (2 at 2.75, 2 at 2.80 and 2 at 3.02 Å) and 4 La (2 at 3.00, 1 at 3.40 and 1 at 3.83 Å)", "Sn": "6 Rh at 2.64 Å and 6 La at 3.57 Å [distorted icosahedron]", "B": "6 Rh at 2.06 Å [BRh₆ octahedron, angles 86 to 94°]"}, "lowest_mixture_of_other_formulas": [{"formula": "LaRh3B", "space_group": "Pm-3m", "share_of_atoms": 0.5, "formation_energy_eV_per_atom": -0.733, "structure_is_from": "the Materials Project"}, {"formula": "LaRh3Sn2", "space_group": "P6mm", "share_of_atoms": 0.3, "formation_energy_eV_per_atom": -0.762, "structure_is_by_analogy": true}, {"formula": "LaRh3", "space_group": "P6_3/mmc", "share_of_atoms": 0.2, "formation_energy_eV_per_atom": -0.553, "structure_is_from": "the Materials Project"}], "energy_above_that_mixture_meV_per_atom": 78}, "notes_on_the_results": {"notes": ["The formation energy is relative to double hcp La, fcc Rh, grey Sn and α-rhombohedral B.", "No lower state came from starting with parallel or opposed spins."]}, "run_times": {"relaxation_and_ground_state": ["The learned potential PET-MAD, first guess at the structure, which DFT may not use (10 atoms): 8 s on 4 vCPUs (AMD EPYC).", "r²SCAN single point, 7 runs (10 atoms): from 14 s (196 k-points, light settings) to 34 s (675 k-points) on 4 vCPUs (Intel Xeon), summing to 3.0 min.", "r²SCAN single point, 4 runs (spin-polarised, light settings): from 13 s (20 atoms, 98 k-points) to 20 s (10 atoms, 196 k-points) on 16 vCPUs (Intel Xeon), summing to 66 s.", "r²SCAN relaxation (10 atoms, 245 k-points, 5 steps): 25 s on 16 vCPUs (Intel Xeon).", "r²SCAN single point with band energies (10 atoms, 245 k-points, bands at 154 k-points): 15 s on 16 vCPUs (Intel Xeon).", "r²SCAN single point with density of states (10 atoms, 100 k-points, 800-point k-mesh for the density of states): 24 s on 4 vCPUs (Intel Xeon).", "r²SCAN+SOC single point with density of states (10 atoms, 100 k-points, 800-point k-mesh for the density of states): 20 s on 16 vCPUs (Intel Xeon).", "Together these used 48 vCPU-minutes."]}}